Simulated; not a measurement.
{"property": "migration barrier of a dopant or an impurity", "host": "GaSb", "host_structure": "zinc-blende", "guest": "K", "defect": "interstitial K", "charge": 1, "unpaired_electrons": 0, "choice_of_charge": "Only this charge was tried. It needn't be the stable one at a given Fermi level.", "definition": "The highest point of the lowest path that was found on which the guest can travel without end in at least one direction, counted from the defect's lowest form (a form is a relaxed local minimum), at a fixed charge and spin. As for diffusion in equilibrium, the path needn't pass through that form, though a guest that starts there has to get out of it first. The guest may take a host atom's site while that atom stays beside it (within 3.3 Å for the lowest form, unless the path has a lower one, and about 4.7 Å on the way, or 0.3 Å more in the larger cell). It leaves out the energy to form the defect, and any trapping at others.", "method": "Plane-wave PAW DFT in our DFT code, on the host's r²SCAN lattice, with the supercell fixed and all atoms free. Forms were relaxed from many starts and joined by climbing-image elastic bands, in r²SCAN at 420 eV, in 64 sites with 2×2×2 k-points. The search then went on from its low forms and hops in 128 sites with one mean-value k-point. In all it took 44 relaxations and 16 bands in r²SCAN. r²SCAN's barrier is from single points on the deciding structures, at 520 eV with 2×2×2 k-points. HSE06's adds to each of those the change from r²SCAN to HSE06 in the 64-site cell, where both relaxed the forms and the bands. HSE06 had no search of its own. The barrier has no spin polarisation. Single points at 420 eV, with the searches' k-points, then tested the lowest form and the highest saddle against r²SCAN's triplet and, if that lay under 2.5 eV above, against a start with opposite spins. Warnings about magnetism can come from those. A charged cell has a uniform background, and no correction, which would nearly cancel in a barrier. There is no zero-point, thermal, spin–orbit or added dispersion term.", "known_errors": "Against measured barriers of interstitials, r²SCAN missed 13 in covalent semiconductors, mostly silicon, by 0.11 eV on average (at worst 0.75 too low); 5 of H, Li and He in TiO₂, SnO₂ and In₂O₃ by 0.42 eV on average (at worst 1.15 too low); and 10 loosely measured ones, most in nitrides, by 0.43 eV on average (at worst 1.15 too low). HSE06 did about as well. None was of a halogen or in HfO₂, ZrO₂ or Al₂O₃, and a measured barrier can include trapping or be along a harder direction. The search can miss a lower form or path. A second one, with other random starts and twice the effort, moved 3 of 97 barriers by over 0.1 eV. VASP, on the same structures, came within 0.02 eV of 18 r²SCAN barriers of closed-shell defects in hosts with a gap, on average, and 0.11 at worst.", "migration_barrier_eV": {"r2SCAN": 1.47, "HSE06": 1.48}, "r2SCAN_barrier_is_for_travel": "in all three dimensions", "directions": {"about": "These are r²SCAN's as relaxed, and those by extent count from form A. Directions and planes are in the conventional cell, and stand for their equivalents, which together may span more dimensions than one path does. All but the lowest had a lighter search, and so are upper bounds.", "r2SCAN_barriers_by_extent_of_travel_eV": {"in all three dimensions": 1.46}}, "path": {"about": "Structures and energies here are r²SCAN's as relaxed, before the final single points, and energies count from form A. A letter stands for all of a form's copies by symmetry, and a hop may be taken either way. Up to five of the lowest forms are listed, with those on the path. Other atoms than those named may lie well off their sites.", "forms": {"A": {"r2SCAN_energy_eV": 0.0, "is": "K between the sites. Nearest to the guest are 4 Ga at 2.87 Å and 6 Sb at 3.15 to 3.16 Å."}, "B": {"r2SCAN_energy_eV": 0.53, "is": "K between the sites. Nearest to the guest are 4 Sb at 2.89 to 2.90 Å and 6 Ga at 3.14 to 3.16 Å."}}, "hops": [{"hop": 1, "between": ["A", "B"], "largest_moves": "K by 2.7 Å", "r2SCAN_energies_along_it_eV": [0.0, 0.18, 0.91, 1.46, 1.14, 0.68, 0.53], "is_the_highest": true}], "a_sequence_of_hops_that_repeats": [1, 1], "at_the_highest_saddle": "Nearest to the guest are 3 Ga at 2.83 to 2.84 Å and 3 Sb at 2.86 Å."}, "r2SCAN_as_relaxed_by_sites_in_the_supercell_eV": {"64": 1.49, "128": 1.47, "64, for the larger cell's form and saddle": 1.49}, "structures": {"about": "The cells are the host's r²SCAN ones. The atoms are those within 4.5 Å of the guest, in Å from it, as r²SCAN relaxed them. The saddle needn't lie beside the lowest form.", "space_group": "F-43m (216)", "conventional_cell_ang": [[6.132, 0.0, 0.0], [0.0, 6.132, 0.0], [0.0, 0.0, 6.132]], "supercell_ang": [[0.0, 12.265, 12.265], [12.265, 0.0, 12.265], [12.265, 12.265, 0.0]], "lowest_form": ["K 0.00 0.00 0.00", "Ga -1.66 1.65 1.65", "Ga -1.66 -1.65 -1.65", "Ga 1.66 1.66 -1.66", "Ga 1.65 -1.66 1.66", "Sb 3.15 0.00 0.00", "Sb -0.01 0.01 -3.16", "Sb -0.01 -3.16 0.01", "Sb 0.00 3.16 0.00", "Sb 0.00 0.00 3.16", "Sb -3.16 0.00 0.00"], "highest_saddle": ["K 0.00 0.00 0.00", "Ga -0.84 2.58 0.83", "Ga -0.84 -0.83 -2.58", "Ga 2.59 -0.84 0.84", "Sb 0.99 -2.49 -0.98", "Sb 0.99 0.98 2.49", "Sb -2.50 0.99 -0.99", "Sb -2.16 -2.16 2.16", "Ga -0.65 -3.79 0.65", "Ga -0.65 -0.65 3.79", "Ga -3.80 -0.65 0.65", "Ga 2.30 2.31 -2.31", "Sb 0.79 0.80 -3.90", "Sb 0.79 3.90 -0.80", "Sb 3.90 0.80 -0.80"]}, "warnings_in_any_run_including_those_set_aside": {"cutoff_below_recommended": "The cutoff of 420 eV is below the recommended 500 eV.", "neb_end_point": "The last end point has a residual force of 0.0598 eV/Å, so the barrier from this end point is underestimated.", "lost_moment": "An atom or the cell lost its initial magnetic moment."}, "run_times": ["a first look at one charge, with several r²SCAN relaxations side by side, in our DFT code (65 atoms): 1,010 s on 16 vCPUs (AMD EPYC).", "a stretch of the search, which is many r²SCAN relaxations and elastic bands, in our DFT code, 3 runs (65 to 129 atoms): 1,063 to 6,376 s each on 16 vCPUs (AMD EPYC).", "r²SCAN single point, in our DFT code, 2 runs (65 atoms): 78 to 92 s each on 16 vCPUs (AMD EPYC).", "r²SCAN single point, at the higher cutoff and on the finer mesh, in our DFT code, 3 runs (129 atoms): 191 to 230 s each on 16 vCPUs (AMD EPYC).", "relaxations in r²SCAN and then in HSE06, in our DFT code (65 atoms): 393 s on 16 vCPUs (AMD EPYC).", "elastic bands in r²SCAN and then in HSE06, with their ends' relaxations, in our DFT code, 2 runs (65 atoms): 650 to 1,377 s each on 32 vCPUs (AMD EPYC).", "HSE06 single point, in our DFT code (65 atoms): 350 s on 16 vCPUs (AMD EPYC).", "r²SCAN single points that test a closed shell against spin-polarised states, in our DFT code (129 atoms): 454 s on 16 vCPUs (AMD EPYC).", "r²SCAN and HSE06 single points that test a closed shell against spin-polarised states, in our DFT code, 2 runs (65 atoms): 2,033 to 2,322 s each on 16 vCPUs (AMD EPYC)."]}